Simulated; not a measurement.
{"formula": "Ba3ScRu2O9", "space_group": "P-3m1", "property": "altermagnetism and spin splitting", "method": {"name": "r²SCAN", "program": "dft", "known_error": "Its classing of a given order agreed with a second analysis for all 137 antiferromagnets in our tests, so it is as sure as the calculated order and structure."}, "notes": ["These values belong to the calculated collinear order, which may well not be the real one, and another order would have others.", "The remaining notes are on the crystal's structure and ground state.", "Without a U, r²SCAN can turn an insulating oxide or halide with moments into a metal.", "r²SCAN can give a metal moments that are too large, or that the real one lacks, and can choose the wrong order."], "caution": "The crystal's structure or ground state is in some doubt; see the notes after the results.", "structure": {"cell": {"a": 5.727, "c": 7.021}, "sites": [["Ba", "1a", 0, 0, 0], ["Ba", "2d", "1/3", "2/3", 0.3311], ["Sc", "1b", 0, 0, 0.5], ["Ru", "2d", "1/3", "2/3", 0.833], ["O", "3e", 0.5, 0, 0], ["O", "6i", 0.1723, 0.8277, 0.6737]], "relaxed_in": "r²SCAN", "starting_structure": "a calculated one from the Alexandria database"}, "values": {"is_altermagnet": false, "largest_spin_moment_within_a_sphere_μB": 1.29}, "ground_state": {"method": "r²SCAN", "program": "dft", "energy_above_hull_meV_per_atom": 6, "magnetic_order": "antiferromagnetic", "kind_of_order_is_decided_in_this_method": false}, "notes_on_the_results": {"notes": ["In the calculated order, spins are parallel out to 4.05 Å, and opposed in 1/3 of the Ru–Ru pairs at 5.73 Å and in 2/5 at 7.02 Å. The real crystal's pattern can be another.", "It isn't an altermagnet, since a translation takes one spin's atoms to the other's, which makes the two spins' bands the same at every k-point. None of the orders that were searched is one.", "The remaining notes are on the crystal's structure and ground state.", "The magnetic order is undecided, since the lowest states are too close to rank with confidence.", "The Ru ions lie on a symmetry axis and, by a rough count from the net moment, may have their d level partly filled, and no run started from a Jahn–Teller distortion that alternates from ion to ion. So r²SCAN could have missed a gap that needs such a distortion, or an order of the orbitals or charges.", "The ground state leaves out spin–orbit coupling, which is strong on Ru, and can change or remove the moments, and with them the order and any gap."]}}